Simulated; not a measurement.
{"formula": "Sr2Zn2Al", "space_group": "Immm", "property": "relaxed structure and formation energy", "method": {"name": "r²SCAN", "program": "dft", "known_error": "On alloys and other crystals with few anions or none in our tests, it missed measured formation enthalpies by 0.05 eV per atom and volumes by 1.5% on average. Its competing phases and elements may have used one too. Put on one zero, their energies agreed within 0.13 meV per atom in nine of ten, but about one magnetic run in fifty ended in another state."}, "notes": ["A learned potential took the relaxation's first steps, and DFT finished it. No distortion of lower symmetry was looked for, except any that an order of spins or orbitals brings, so the crystal may be unstable against one.", "The hull is built from a list of measured and predicted phases of these elements, in the same method. Most of those were relaxed by a learned potential and then loosely by DFT, which in a few left the potential's cell as it was.", "The states at the Fermi level are averaged over about 0.1 eV.", "The formation energy is relative to fcc Sr (ferromagnetic in r²SCAN, unlike the real metal; the moments lower that metal by about 8 meV per Sr atom), hcp Zn and fcc Al.", "Our list of phases has no other structure of this formula, so none was compared."], "values": {"formation_energy_eV_per_atom": -0.258, "energy_above_hull_meV_per_atom": 0, "cohesive_energy_eV_per_atom": 2.28, "band_gap_eV": 0.0, "states_at_fermi_level_per_eV_per_atom": 0.59, "unenhanced_sommerfeld_coefficient_mJ_per_K2_per_mol_of_atoms": 1.39, "density_g_per_cm3": 4.18, "volume_Å3_per_atom": 26.47, "magnetic_order": "none", "dimensions_of_bonding": 3, "is_polar": false, "nearest_neighbours_Å": {"Zn–Al": 2.65, "Sr–Zn": 3.32}, "neighbours": {"Sr": "6 Zn (4 at 3.32 and 2 at 3.42 Å), 4 Al (2 at 3.48 and 2 at 3.85 Å) and 5 Sr (1 at 3.80 and 4 at 3.89 Å)", "Zn": "2 Al at 2.65 Å, 2 Zn at 2.77 and 3.07 Å and 6 Sr (4 at 3.32 and 2 at 3.42 Å)", "Al": "4 Zn at 2.65 Å and 8 Sr (4 at 3.48 and 4 at 3.85 Å) [icosahedron]"}, "lowest_mixture_of_other_formulas": [{"formula": "SrZn", "space_group": "Pnma", "share_of_atoms": 0.554, "formation_energy_eV_per_atom": -0.201, "structure_is_from": "the Materials Project"}, {"formula": "SrZn2Al2", "space_group": "I4/mmm", "share_of_atoms": 0.308, "formation_energy_eV_per_atom": -0.329, "structure_is_by_analogy": true}, {"formula": "Sr4Al5", "space_group": "P6_3/mmc", "share_of_atoms": 0.139, "formation_energy_eV_per_atom": -0.282, "structure_is_by_analogy": true}], "energy_above_that_mixture_meV_per_atom": -6}, "structure": {"cell": {"a": 4.511, "b": 5.839, "c": 10.051}, "sites": [["Sr", "4i", 0, 0, 0.3109], ["Zn", "4g", 0, 0.2374, 0], ["Al", "2b", 0, 0.5, 0.5]], "relaxed_in": "r²SCAN", "before_relaxation": {"source": "a calculated one from the Alexandria database", "space_group": "Immm", "cell": {"a": 4.504, "b": 6.066, "c": 9.915}, "sites": [["Sr", "4i", 0, 0, 0.311], ["Zn", "4g", 0, 0.2348, 0], ["Al", "2b", 0, 0.5, 0.5]]}}, "notes_on_the_results": {"notes": ["The relaxed crystal is itself among the listed phases, one from Alexandria.", "No lower state came from starting with parallel or opposed spins."]}, "run_times": {"relaxation_and_ground_state": ["The learned potential PET-MAD, first guess at the structure, which DFT may not use (5 atoms): 16 s on 4 vCPUs (Intel Xeon).", "r²SCAN single point, 10 runs: from 6 s (5 atoms, 256 k-points, light settings) to 25 s (5 atoms, 240 k-points, spin-polarised, light settings) on 4 vCPUs (AMD EPYC), summing to 2.3 min.", "r²SCAN single point, 2 runs (10 atoms, 128 k-points, spin-polarised, light settings): 9 to 11 s each on 16 vCPUs (AMD EPYC).", "r²SCAN relaxation (5 atoms, 300 k-points, 7 steps): 19 s on 4 vCPUs (AMD EPYC).", "r²SCAN relaxation (5 atoms, 768 k-points, 4 steps): 9 s on 16 vCPUs (AMD EPYC).", "r²SCAN single point with band energies (5 atoms, 320 k-points, bands at 322 k-points): 9 s on 16 vCPUs (AMD EPYC).", "Together these used 22 vCPU-minutes."]}}